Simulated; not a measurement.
{"formula": "ZnAl2Te4", "space_group": "Fd-3m", "property": "effective masses", "method": {"name": "r²SCAN+rVV10 without spin–orbit coupling or phonons, as the bare bands' conductivity masses, averaged over each edge's carriers at 300 K", "program": "The DFT code and BoltzTraP2 26.3.1", "known_error": "In our tests against HSE06 with spin–orbit coupling, r²SCAN's mean masses were 8% off for the electrons of 12 semiconductors and 13% off for the holes of nine, which were mostly too light."}, "notes": ["The distance to the next band is the least at one k-point, among the states within 0.1 eV of the edge.", "Spin–orbit coupling on its heavy atoms can change the masses markedly.", "Coordinates of k are in the reciprocal axes of the conventional cell.", "The remaining notes are on the crystal's structure and ground state.", "Without spin–orbit coupling, a narrow gap in r²SCAN+rVV10 of a compound of Sb, Te, Hg or Tl can be too wide as well as too narrow.", "With spin–orbit coupling a gap in r²SCAN+rVV10 is usually too narrow, so it needn't be nearer the real one than the gap without."], "caution": "The crystal's structure or ground state is in some doubt; see the notes after the results.", "values": {"electron_mass_mₑ": 0.47, "electron_density_of_states_mass_mₑ": 1.2, "effective_density_of_conduction_states_at_300_K_per_cm3": 3.4e+19, "conduction_bottom_at": "near k = (0.13, 0, 0)", "distance_to_the_next_conduction_band_eV": 0.0, "hole_mass_mₑ": 0.41, "hole_density_of_states_mass_mₑ": 3.0, "effective_density_of_valence_states_at_300_K_per_cm3": 1.3e+20, "valence_top_at": "near k = (0.5, 0.5, 0)", "distance_to_the_next_valence_band_eV": 0.23}, "structure": {"origin_choice": 2, "cell": {"a": 11.5}, "sites": [["Zn", "8a", 0.125, 0.125, 0.125], ["Al", "16d", 0.5, 0.5, 0.5], ["Te", "32e", 0.2579, 0.2579, 0.2579]], "relaxed_in": "r²SCAN+rVV10", "starting_structure": "a calculated one from the Open Quantum Materials Database"}, "ground_state": {"method": "r²SCAN+rVV10", "program": "dft", "energy_above_hull_meV_per_atom": 72, "magnetic_order": "none"}, "notes_on_the_results": {"notes": ["The remaining notes are on the crystal's structure and ground state.", "The crystal lies 72 meV per atom above another structure of this formula, a measured one (COD 1537369) in space group I-4."]}, "run_times": {"this_property": ["r²SCAN+rVV10 single point with band energies, 2 runs (14 atoms, 4×4×4 k-mesh): 9 s (bands at 10 k-points) and 9 s (bands at 2 k-points) on 4 vCPUs (Intel Xeon).", "r²SCAN+rVV10 single point with band energies, 5 runs (14 atoms, 4×4×4 k-mesh): from 9 s (bands at 65 k-points) to 36 s (bands at 320 k-points) on 16 vCPUs, summing to 1.7 min.", "BoltzTraP2, band interpolation and Boltzmann transport (14 atoms, 10 bands, 498 irreducible k-points): 12 s on 4 vCPUs (AMD EPYC).", "Together these used 29 vCPU-minutes."]}}